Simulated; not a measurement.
{"formula": "MnIrSn", "space_group": "F-43m", "property": "magnetic order and moments", "units": {"net spin moment": "μB per formula unit", "spin moment of Mn": "μB"}, "notes": ["An atom's calculated moment is the spin within a sphere whose radius is about 0.4 of its shortest bond. That isn't what is measured: in an ionic crystal it leaves out part of the ion's spin, a tenth in one test. So no difference from a measured moment is worked out.", "A ground state's magnetic order is among collinear orders.", "A ground state's net spin moment is of the spins alone.", "A ground state's spin moment of Mn is of the spin within an atomic sphere.", "A hybrid's magnetic order is among a few collinear orders from r²SCAN's search.", "The starting structure is a calculated one from the Open Quantum Materials Database, with 3 atoms in the primitive cell.", "Each ground state has the lowest of a few collinear magnetic orders, which needn't be the real crystal's.", "A method without structure_from relaxed the crystal itself. Its time sums all of its runs on this crystal, with any search of magnetic orders. A method with structure_from starts from that ground state, whose runs its time leaves out, and so does one with relaxed_again_from, which then relaxes the crystal by its own method. Runs on elements and free atoms, which many crystals share, are mostly left out too. Machines differ, so like runs' times can differ severalfold. K-points are counted before symmetry."], "caution": "Some of these results are doubtful; see the notes after them.", "calculated": {"the local density approximation": [{"method": "LDA", "program": "our DFT code", "qualified_as": {"net spin moment": "in its own antiferromagnetic order"}, "values": {"magnetic order": "antiferromagnetic", "net spin moment": 0.0, "spin moment of Mn": 3.13}, "vCPU_hours": 0.45, "longest_run": "Our DFT code, LDA single point (12 atoms, 216 k-points, spin-polarised, light settings): 64 s on 4 vCPUs (AMD EPYC)"}], "GGAs": [{"method": "AM05", "program": "VASP 6.6.1", "qualified_as": {"net spin moment": "in its own antiferromagnetic order"}, "values": {"magnetic order": "antiferromagnetic", "net spin moment": 0.0, "spin moment of Mn": 3.36}}, {"method": "BLYP", "program": "our DFT code", "qualified_as": {"net spin moment": "in its own antiferromagnetic order"}, "caution": "Some of these results are doubtful; see the notes after them.", "values": {"magnetic order": "antiferromagnetic", "net spin moment": 0.0, "spin moment of Mn": 3.56}, "vCPU_hours": 0.5, "longest_run": "Our DFT code, BLYP single point (12 atoms, 128 k-points, spin-polarised, light settings): 48 s on 4 vCPUs (AMD EPYC)", "notes_on_the_results": {"notes": ["By our own fit to the orders' energies, the Mn–Mn pairs at 4.43 Å favour opposed spins, yet this order has half of them parallel. So a non-collinear order, which this search leaves out, may be lower."]}}, {"method": "PBE", "program": "VASP 6.6.1", "qualified_as": {"net spin moment": "in its own antiferromagnetic order"}, "values": {"magnetic order": "antiferromagnetic", "net spin moment": 0.0, "spin moment of Mn": 3.52}}, {"method": "PBE", "program": "our DFT code", "qualified_as": {"net spin moment": "in its own antiferromagnetic order"}, "values": {"magnetic order": "antiferromagnetic", "net spin moment": 0.0, "spin moment of Mn": 3.51}, "vCPU_hours": 0.41, "longest_run": "Our DFT code, PBE single point (12 atoms, 128 k-points, spin-polarised, light settings): 49 s on 4 vCPUs (AMD EPYC)"}, {"method": "PBEsol", "program": "our DFT code", "qualified_as": {"net spin moment": "in its own antiferromagnetic order"}, "values": {"magnetic order": "antiferromagnetic", "net spin moment": 0.0, "spin moment of Mn": 3.37}, "vCPU_hours": 0.39, "longest_run": "Our DFT code, PBEsol single point (12 atoms, 128 k-points, spin-polarised, light settings): 46 s on 4 vCPUs (AMD EPYC)"}, {"method": "PBEsol", "program": "VASP 6.6.1", "qualified_as": {"net spin moment": "in its own antiferromagnetic order"}, "values": {"magnetic order": "antiferromagnetic", "net spin moment": 0.0, "spin moment of Mn": 3.37}}, {"method": "revPBE", "program": "our DFT code", "qualified_as": {"net spin moment": "in its own antiferromagnetic order"}, "values": {"magnetic order": "antiferromagnetic", "net spin moment": 0.0, "spin moment of Mn": 3.61}, "vCPU_hours": 0.31, "longest_run": "Our DFT code, revPBE single point (12 atoms, 128 k-points, spin-polarised, light settings): 47 s on 4 vCPUs (AMD EPYC)"}, {"method": "RPBE", "program": "our DFT code", "qualified_as": {"net spin moment": "in its own antiferromagnetic order"}, "values": {"magnetic order": "antiferromagnetic", "net spin moment": 0.0, "spin moment of Mn": 3.64}, "vCPU_hours": 0.34, "longest_run": "Our DFT code, RPBE single point (12 atoms, 128 k-points, spin-polarised, light settings): 51 s on 4 vCPUs (AMD EPYC)"}], "GGAs with dispersion forces": [{"method": "BEEF-vdW", "program": "VASP 6.6.1", "qualified_as": {"net spin moment": "in its own antiferromagnetic order"}, "values": {"magnetic order": "antiferromagnetic", "net spin moment": 0.0, "spin moment of Mn": 3.72}}, {"method": "optB86b-vdW", "program": "VASP 6.6.1", "qualified_as": {"net spin moment": "in its own antiferromagnetic order"}, "values": {"magnetic order": "antiferromagnetic", "net spin moment": 0.0, "spin moment of Mn": 3.47}}, {"method": "optB88-vdW", "program": "VASP 6.6.1", "qualified_as": {"net spin moment": "in its own antiferromagnetic order"}, "values": {"magnetic order": "antiferromagnetic", "net spin moment": 0.0, "spin moment of Mn": 3.5}}, {"method": "PBE+D3", "program": "our DFT code", "qualified_as": {"net spin moment": "in its own antiferromagnetic order"}, "caution": "Some of these results are doubtful; see the notes after them.", "values": {"magnetic order": "antiferromagnetic", "net spin moment": 0.0, "spin moment of Mn": 3.43}, "vCPU_hours": 0.35, "longest_run": "Our DFT code, PBE+D3 single point (12 atoms, 128 k-points, spin-polarised, light settings): 47 s on 4 vCPUs (AMD EPYC)"}, {"method": "rev-vdW-DF2", "program": "VASP 6.6.1", "qualified_as": {"net spin moment": "in its own antiferromagnetic order"}, "values": {"magnetic order": "antiferromagnetic", "net spin moment": 0.0, "spin moment of Mn": 3.45}}, {"method": "revPBE+D3", "program": "our DFT code", "qualified_as": {"net spin moment": "in its own antiferromagnetic order"}, "caution": "Some of these results are doubtful; see the notes after them.", "values": {"magnetic order": "antiferromagnetic", "net spin moment": 0.0, "spin moment of Mn": 3.46}, "vCPU_hours": 0.45, "longest_run": "Our DFT code, revPBE+D3 single point (12 atoms, 128 k-points, spin-polarised, light settings): 50 s on 4 vCPUs (AMD EPYC)"}, {"method": "rVV10", "program": "VASP 6.6.1", "qualified_as": {"net spin moment": "in its own antiferromagnetic order"}, "values": {"magnetic order": "antiferromagnetic", "net spin moment": 0.0, "spin moment of Mn": 3.46}}, {"method": "vdW-DF-cx", "program": "VASP 6.6.1", "qualified_as": {"net spin moment": "in its own antiferromagnetic order"}, "values": {"magnetic order": "antiferromagnetic", "net spin moment": 0.0, "spin moment of Mn": 3.44}}, {"method": "vdW-DF2", "program": "VASP 6.6.1", "qualified_as": {"net spin moment": "in its own antiferromagnetic order"}, "values": {"magnetic order": "antiferromagnetic", "net spin moment": 0.0, "spin moment of Mn": 3.66}}, {"method": "vdW-DF3-opt2", "program": "VASP 6.6.1", "qualified_as": {"net spin moment": "in its own antiferromagnetic order"}, "values": {"magnetic order": "antiferromagnetic", "net spin moment": 0.0, "spin moment of Mn": 3.43}}], "meta-GGAs": [{"method": "LAK", "program": "VASP 6.6.1", "qualified_as": {"net spin moment": "in its own antiferromagnetic order"}, "values": {"magnetic order": "antiferromagnetic", "net spin moment": 0.0, "spin moment of Mn": 4.04}}, {"method": "MS2", "program": "VASP 6.6.1", "qualified_as": {"net spin moment": "in its own antiferromagnetic order"}, "notes": ["In our tests on magnetic metals, MS2's runs in VASP on one structure settled in states up to 0.17 eV per atom apart."], "values": {"magnetic order": "antiferromagnetic", "net spin moment": 0.0, "spin moment of Mn": 3.76}}, {"method": "r²SCAN", "program": "our DFT code", "qualified_as": {"net spin moment": "in its own antiferromagnetic order"}, "notes": ["In our tests r²SCAN made most magnetic metals' net moments too large, a few by over half. A weak moment can be several times too large, and even a large one may not be real."], "values": {"magnetic order": "antiferromagnetic", "net spin moment": 0.0, "spin moment of Mn": 3.9}, "vCPU_hours": 0.48, "longest_run": "Our DFT code, r²SCAN single point (12 atoms, 128 k-points, spin-polarised, light settings): 59 s on 4 vCPUs (AMD EPYC)"}, {"method": "r²SCAN", "program": "VASP 6.6.1", "qualified_as": {"net spin moment": "in its own antiferromagnetic order"}, "notes": ["In our tests r²SCAN made most magnetic metals' net moments too large, a few by over half. A weak moment can be several times too large, and even a large one may not be real."], "values": {"magnetic order": "antiferromagnetic", "net spin moment": 0.0, "spin moment of Mn": 3.92}}, {"method": "r²SCAN", "program": "ABINIT 10.8.3", "qualified_as": {"net spin moment": "in its own antiferromagnetic order"}, "notes": ["In our tests r²SCAN made most magnetic metals' net moments too large, a few by over half. A weak moment can be several times too large, and even a large one may not be real."], "values": {"magnetic order": "antiferromagnetic", "net spin moment": 0.0, "spin moment of Mn": 3.91}}, {"method": "r²SCAN+D3", "program": "our DFT code", "qualified_as": {"net spin moment": "in its own antiferromagnetic order"}, "notes": ["In our tests, without D3, r²SCAN made most magnetic metals' net moments too large, a few by over half. A weak moment can be several times too large, and even a large one may not be real."], "values": {"magnetic order": "antiferromagnetic", "net spin moment": 0.0, "spin moment of Mn": 3.88}, "vCPU_hours": 0.51, "longest_run": "Our DFT code, r²SCAN+D3 single point (12 atoms, 128 k-points, spin-polarised, light settings): 62 s on 4 vCPUs (AMD EPYC)"}, {"method": "r²SCAN+D4", "program": "our DFT code", "qualified_as": {"net spin moment": "in its own antiferromagnetic order"}, "notes": ["In our tests, without D4, r²SCAN made most magnetic metals' net moments too large, a few by over half. A weak moment can be several times too large, and even a large one may not be real."], "values": {"magnetic order": "antiferromagnetic", "net spin moment": 0.0, "spin moment of Mn": 3.89}, "vCPU_hours": 0.56, "longest_run": "Our DFT code, r²SCAN+D4 single point (12 atoms, 128 k-points, spin-polarised, light settings): 62 s on 4 vCPUs (AMD EPYC)"}, {"method": "r²SCAN+rVV10", "program": "our DFT code", "qualified_as": {"net spin moment": "in its own antiferromagnetic order"}, "notes": ["In our tests, without rVV10, r²SCAN made most magnetic metals' net moments too large, a few by over half. A weak moment can be several times too large, and even a large one may not be real."], "values": {"magnetic order": "antiferromagnetic", "net spin moment": 0.0, "spin moment of Mn": 3.88}, "vCPU_hours": 0.51, "longest_run": "Our DFT code, r²SCAN+rVV10 single point (12 atoms, 128 k-points, spin-polarised, light settings): 20 s on 16 vCPUs (Intel Xeon)"}, {"method": "SCAN", "program": "VASP 6.6.1", "qualified_as": {"net spin moment": "in its own antiferromagnetic order"}, "values": {"magnetic order": "antiferromagnetic", "net spin moment": 0.0, "spin moment of Mn": 3.87}}], "hybrid functionals": [{"method": "B3LYP", "program": "our DFT code", "qualified_as": {"net spin moment": "in its own antiferromagnetic order"}, "notes": ["In a magnetic alloy or element, B3LYP has several states of the d orbitals, and one of lower symmetry may lie below this one. In our tests in HSE06 one did in four of eight such metals, by 0.04 to 0.21 eV per atom. Opposed spins can themselves lower the symmetry and reach such a state, so the difference between the two orders may be off by as much."], "values": {"magnetic order": "antiferromagnetic", "net spin moment": 0.0, "spin moment of Mn": 4.14}, "vCPU_hours": 9.6, "longest_run": "Our DFT code, B3LYP relaxation (6 atoms, 256 k-points, spin-polarised, 8 steps): 15 min on 16 vCPUs (AMD EPYC)"}, {"method": "HSE06", "program": "our DFT code", "qualified_as": {"net spin moment": "in its own antiferromagnetic order"}, "notes": ["In a magnetic alloy or element, HSE06 has several states of the d orbitals, and one of lower symmetry may lie below this one. In our tests in HSE06 one did in four of eight such metals, by 0.04 to 0.21 eV per atom. Opposed spins can themselves lower the symmetry and reach such a state, so the difference between the two orders may be off by as much."], "values": {"magnetic order": "antiferromagnetic", "net spin moment": 0.0, "spin moment of Mn": 4.2}, "vCPU_hours": 6.3, "longest_run": "Our DFT code, HSE06 relaxation (6 atoms, 256 k-points, spin-polarised, 5 steps): 10 min on 16 vCPUs (Intel Xeon)"}, {"method": "HSE06+D3", "program": "our DFT code", "qualified_as": {"net spin moment": "in its own antiferromagnetic order"}, "notes": ["In a magnetic alloy or element, HSE06+D3 has several states of the d orbitals, and one of lower symmetry may lie below this one. In our tests in HSE06 one did in four of eight such metals, by 0.04 to 0.21 eV per atom. Opposed spins can themselves lower the symmetry and reach such a state, so the difference between the two orders may be off by as much."], "values": {"magnetic order": "antiferromagnetic", "net spin moment": 0.0, "spin moment of Mn": 4.14}, "vCPU_hours": 6.0, "longest_run": "Our DFT code, HSE06+D3 relaxation (6 atoms, 256 k-points, spin-polarised, 4 steps): 8.3 min on 16 vCPUs (Intel Xeon)"}, {"method": "HSEsol", "program": "our DFT code", "qualified_as": {"net spin moment": "in its own antiferromagnetic order"}, "notes": ["In a magnetic alloy or element, HSEsol has several states of the d orbitals, and one of lower symmetry may lie below this one. In our tests in HSE06 one did in four of eight such metals, by 0.04 to 0.21 eV per atom. Opposed spins can themselves lower the symmetry and reach such a state, so the difference between the two orders may be off by as much."], "values": {"magnetic order": "antiferromagnetic", "net spin moment": 0.0, "spin moment of Mn": 4.14}, "vCPU_hours": 5.4, "longest_run": "Our DFT code, HSEsol relaxation (6 atoms, 256 k-points, spin-polarised, 4 steps): 10 min on 16 vCPUs (Intel Xeon)"}, {"method": "PBE0", "program": "our DFT code", "qualified_as": {"net spin moment": "in its own antiferromagnetic order"}, "notes": ["In a magnetic alloy or element, PBE0 has several states of the d orbitals, and one of lower symmetry may lie below this one. In our tests in HSE06 one did in four of eight such metals, by 0.04 to 0.21 eV per atom. Opposed spins can themselves lower the symmetry and reach such a state, so the difference between the two orders may be off by as much."], "values": {"magnetic order": "antiferromagnetic", "net spin moment": 0.0, "spin moment of Mn": 4.19}, "vCPU_hours": 6.8, "longest_run": "Our DFT code, PBE0 relaxation (6 atoms, 256 k-points, spin-polarised, 7 steps): 13 min on 16 vCPUs (AMD EPYC)"}, {"method": "r²SCAN0", "program": "our DFT code", "qualified_as": {"net spin moment": "in its own antiferromagnetic order"}, "notes": ["In a magnetic alloy or element, r²SCAN0 has several states of the d orbitals, and one of lower symmetry may lie below this one. In our tests in HSE06 one did in four of eight such metals, by 0.04 to 0.21 eV per atom. Opposed spins can themselves lower the symmetry and reach such a state, so the difference between the two orders may be off by as much."], "values": {"magnetic order": "antiferromagnetic", "net spin moment": 0.0, "spin moment of Mn": 4.28}, "vCPU_hours": 8.2, "longest_run": "Our DFT code, r²SCAN0 relaxation (6 atoms, 256 k-points, spin-polarised, 6 steps): 11 min on 16 vCPUs (AMD EPYC)"}, {"method": "r²SCANh", "program": "our DFT code", "qualified_as": {"net spin moment": "in its own antiferromagnetic order"}, "notes": ["In a magnetic alloy or element, r²SCANh has several states of the d orbitals, and one of lower symmetry may lie below this one. In our tests in HSE06 one did in four of eight such metals, by 0.04 to 0.21 eV per atom. Opposed spins can themselves lower the symmetry and reach such a state, so the difference between the two orders may be off by as much."], "values": {"magnetic order": "antiferromagnetic", "net spin moment": 0.0, "spin moment of Mn": 4.1}, "vCPU_hours": 5.7, "longest_run": "Our DFT code, r²SCANh relaxation (6 atoms, 256 k-points, spin-polarised, 4 steps): 8.7 min on 16 vCPUs (Intel Xeon)"}]}, "without_a_value": [{"methods": ["PBE+U in our DFT code"], "why": "Our set-up doesn't run it: PBE+U's Hubbard U and elements' energies were fitted to oxides, and don't hold in an alloy."}, {"methods": ["revTPSS in VASP"], "why": "Our set-up doesn't run it."}, {"methods": ["r²SCAN-L in VASP"], "why": "Our set-up doesn't run it."}, {"methods": ["OFR2 in VASP"], "why": "It gave no result. The electrons did not reach self-consistency."}], "notes_on_the_results": {"notes_on_several_methods": [{"methods": ["PBE in our DFT code", "PBEsol in our DFT code", "PBE+D3", "revPBE+D3"], "note": "The order that is lowest in the list has no final run to set against this one, so the pattern of the opposed spins is in doubt."}]}}